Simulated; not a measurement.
{"film": "amorphous In–Zn oxide (In:Zn = 2:1)", "defect": "none", "method": "Plane-wave PAW DFT in VASP 6.6.1, with the potentials In_d, Ga_d_GW, Zn, O and H, at 450 eV, in a periodic amorphous cell of about 72 metal atoms, made self-consistent at the one k-point (¼, ¼, ¼). Each run begins with a rough one in PBEsol, which in a charged cell gives a BRMIX warning, as it starts from neutral atoms. Every run is a single point at a structure that r²SCAN relaxed in our DFT code, in a cell that a learned potential had quenched. r²SCAN and LAK are meta-GGAs, and HSE06 is a screened hybrid. A quadrupole coupling, as NMR sees it, is C_Q = eQV_zz/h, where V_zz is the largest principal value in size of the electric field gradient at the nucleus, with the atoms at rest and no spin. η is that tensor's asymmetry, from 0 to 1, and near 1 the sign of C_Q means little. Q is 2.85783 for ²H, −25.58 for ¹⁷O, 772 for ¹¹⁵In, 107 for ⁷¹Ga and 122 for ⁶⁷Zn, in mb (Pyykkö, Mol. Phys. 116, 1328, 2018), the last good to 8%. The cores are frozen, so their polarisation is left out. Semicore r²SCAN frees the s and p shells under the metals' d shells, with their _sv_GW potentials at 520 eV. In, Ga and Zn count as bonded to O within 2.65, 2.35 and 2.5 Å, and to H within 2.45, 2.2 and 2.25, and H to O within 1.3.", "film's_making": "The film is modelled by 8 cubic, periodic and stoichiometric cells of 168 atoms, with no surface and no hydrogen of their own. A learned potential cooled each from a melt, at 30 K/ps from 1,900 to 700 K, at no pressure. Most compositions were cooled more slowly, but those like this one then tend to crystallise. r²SCAN relaxed the cells to zero pressure, though a cube keeps a shear stress of about 1 GPa, and aged them: it put a vacancy (neutral, and +2) or a proton at each O, or a hydride beside each metal atom, relaxed, undid that and relaxed again, and kept any form that was over 0.04 eV lower with no O–O or metal–metal bond. A wider search can still find lower ones. A sputtered or ALD film isn't made so, and its structure may differ.", "known_errors": "Against PySCF's r²SCAN with all electrons in 11 small molecules, the gradients at In, Ga and Zn were on average 10 to 12% too small with the usual potentials, and 2 to 4% with semicore ones, which free the next s and p shells. With either they were about 4% too small at O, and 3% too large at H. In four cells of amorphous InGaZnO₄, semicore potentials raised In's by 10%, Ga's by 9% and Zn's by 4%. No value here is corrected for that. In five defects' cells with the usual potentials, a cutoff of 600 eV or four k-points moved an element's in r²SCAN by under 1% on average. No larger cell was tried, and no second code has repeated a film.", "lab_check": "Against seven measured couplings of Zn, Ga and O in crystalline oxides and hydroxides, r²SCAN's median miss was 20%, which misses our bar of 15%, LAK's 20% and HSE06's 18%. r²SCAN's were 20 to 26% too small at three Ga, 43% at the one Zn, and up to 17% too large at three O. With semicore potentials, which we tried afterwards, its median miss was 18%. We found none at In or H, or in a film.", "series": "Quadrupole couplings: perfect cells of amorphous In–Zn oxide (In:Zn = 2:1)", "cell": {"name": "cell 2", "atoms": "In48 Zn24 O96", "side_Å": 13.0, "film's_density_g/cm³": 6.48}, "¹¹⁵In": {"columns": "the atom (and its neighbours), its shortest and longest bonds in Å, C_Q in MHz in r²SCAN, LAK, HSE06 and semicore r²SCAN, and η in r²SCAN", "rows": ["0 (5 O) 2.10 2.18 -108 -107 -113 -118 0.59", "1 (5 O) 2.11 2.19 51 -50 53 57 0.95", "2 (6 O) 2.11 2.44 301 299 314 317 0.60", "3 (6 O) 2.10 2.36 211 208 222 234 0.32", "4 (6 O) 2.07 2.52 -277 -275 -292 -301 0.79", "5 (5 O) 2.06 2.24 -81 -80 -86 -86 0.22", "6 (6 O) 2.15 2.34 -137 -135 -143 -144 0.73", "7 (5 O) 2.01 2.26 -273 -273 -289 297 0.97", "8 (5 O) 2.08 2.25 194 191 203 201 0.66", "9 (5 O) 2.05 2.23 -138 -137 -149 -165 0.93", "10 (6 O) 2.12 2.43 289 286 303 314 0.32", "11 (6 O) 2.07 2.56 278 275 292 297 0.50", "12 (6 O) 2.11 2.28 66 66 69 73 0.60", "13 (5 O) 2.08 2.27 282 279 299 313 0.85", "14 (5 O) 2.10 2.28 303 299 321 332 0.63", "15 (6 O) 2.13 2.27 154 151 162 161 0.87", "16 (6 O) 2.09 2.41 -306 -304 -323 -323 0.63", "17 (6 O) 2.12 2.37 243 241 256 264 0.55", "18 (5 O) 2.12 2.21 268 263 284 309 0.05", "19 (5 O) 2.05 2.20 314 310 332 347 0.58", "20 (5 O) 2.09 2.24 -86 -85 -88 94 0.98", "21 (6 O) 2.15 2.27 97 94 102 97 0.67", "22 (6 O) 2.09 2.57 -185 -184 -193 -193 0.60", "23 (6 O) 2.11 2.40 -184 -183 -195 -201 0.43", "24 (6 O) 2.10 2.30 -171 -170 -180 -189 0.69", "25 (6 O) 2.05 2.30 -170 -170 -180 -188 0.55", "26 (6 O) 2.14 2.39 218 218 229 234 0.86", "27 (6 O) 2.11 2.26 159 157 167 177 0.88", "28 (6 O) 2.09 2.33 -125 -122 -133 -139 0.59", "29 (5 O) 2.06 2.23 227 225 238 265 0.80", "30 (5 O) 2.09 2.29 -110 -110 -117 -116 0.34", "31 (6 O) 2.13 2.36 -208 -207 -220 -225 0.31", "32 (5 O) 2.08 2.26 131 130 136 144 0.70", "33 (6 O) 2.14 2.47 186 184 195 197 0.20", "34 (6 O) 2.11 2.55 206 205 218 223 0.92", "35 (5 O) 2.08 2.21 213 211 226 243 0.83", "36 (6 O) 2.12 2.39 221 220 232 234 0.67", "37 (5 O) 2.10 2.23 218 216 229 233 0.71", "38 (5 O) 2.12 2.15 -115 -114 -123 -133 0.77", "39 (6 O) 2.09 2.42 189 188 199 205 0.77", "40 (6 O) 2.13 2.25 158 155 167 179 0.07", "41 (4 O) 2.01 2.09 -205 -202 -216 -230 0.12", "42 (6 O) 2.07 2.38 143 142 149 156 0.79", "43 (6 O) 2.15 2.28 93 93 99 105 0.71", "44 (5 O) 2.09 2.21 316 312 332 350 0.22", "45 (5 O) 2.04 2.24 179 175 189 186 0.68", "46 (6 O) 2.07 2.27 -171 -169 -182 -184 0.72", "47 (5 O) 2.04 2.24 113 110 121 116 0.42"], "mean_size_of_C_Q_MHz": {"all": {"r²SCAN": 189, "LAK": 187, "HSE06": 199, "semicore r²SCAN": 206}, "the 20 with 5 O": {"r²SCAN": 186, "LAK": 184, "HSE06": 196, "semicore r²SCAN": 205}, "the 27 with 6 O": {"r²SCAN": 191, "LAK": 189, "HSE06": 201, "semicore r²SCAN": 206}}}, "⁶⁷Zn": {"columns": "the atom (and its neighbours), its shortest and longest bonds in Å, C_Q in MHz in r²SCAN, LAK, HSE06 and semicore r²SCAN, and η in r²SCAN", "rows": ["48 (4 O) 1.91 2.09 23.9 24.4 24.5 24.7 0.77", "49 (4 O) 1.89 2.12 -21.0 -21.3 -21.9 -21.7 0.67", "50 (5 O) 1.96 2.35 11.9 12.0 12.0 13.0 0.83", "51 (4 O) 1.97 2.07 -17.6 -17.9 -18.2 -18.8 0.12", "52 (4 O) 1.98 2.04 11.0 11.3 11.4 -11.7 0.83", "53 (5 O) 2.01 2.20 -7.2 -7.3 -7.3 -7.0 0.58", "54 (4 O) 1.91 2.08 15.6 16.0 -16.0 -16.8 0.99", "55 (4 O) 1.88 2.02 18.4 18.7 18.9 18.7 0.87", "56 (4 O) 1.94 2.07 17.4 17.6 17.8 19.0 0.69", "57 (4 O) 1.96 2.05 9.0 9.2 9.2 9.5 0.46", "58 (4 O) 1.93 1.98 12.1 12.3 12.3 13.3 0.63", "59 (4 O) 1.91 2.13 24.7 25.4 25.4 25.7 0.67", "60 (4 O) 1.90 2.10 19.6 19.9 20.3 19.7 0.78", "61 (4 O) 1.86 2.17 43.4 44.3 43.7 46.1 0.63", "62 (4 O) 1.96 2.10 28.7 29.3 29.0 30.5 0.20", "63 (4 O) 1.98 2.05 -15.0 -15.3 -15.6 -15.1 0.69", "64 (4 O) 1.91 1.98 12.8 13.2 13.0 12.7 0.89", "65 (4 O) 1.91 2.07 -27.2 -27.6 -28.2 28.7 0.98", "66 (4 O) 1.90 2.12 21.1 21.4 21.6 20.9 0.62", "67 (5 O) 1.96 2.07 -11.3 -11.4 -11.2 10.8 0.87", "68 (4 O) 1.93 2.13 -28.5 -28.8 -29.9 -30.1 0.31", "69 (4 O) 1.90 2.08 24.2 24.7 24.5 25.3 0.92", "70 (4 O) 1.88 2.08 32.0 32.6 32.5 32.3 0.10", "71 (4 O) 1.95 2.00 -17.8 -18.2 -18.8 -18.6 0.47"], "mean_size_of_C_Q_MHz": {"all": {"r²SCAN": 19.6, "LAK": 20.0, "HSE06": 20.1, "semicore r²SCAN": 20.4}, "the 21 with 4 O": {"r²SCAN": 21.0, "LAK": 21.4, "HSE06": 21.6, "semicore r²SCAN": 21.9}, "the 3 with 5 O": {"r²SCAN": 10.1, "LAK": 10.3, "HSE06": 10.2, "semicore r²SCAN": 10.2}}}, "¹⁷O": {"columns": "the atom (and its neighbours), its shortest and longest bonds in Å, C_Q in MHz in r²SCAN, LAK, HSE06 and semicore r²SCAN, and η in r²SCAN", "rows": ["72 (In3Zn) 1.99 2.28 -0.96 -0.92 -0.96 -0.97 0.20", "73 (In3Zn) 1.95 2.55 2.52 2.38 2.63 2.50 0.81", "74 (InZn2) 1.94 2.05 -4.97 -4.75 -5.22 -4.95 0.69", "75 (In3Zn) 2.09 2.22 1.25 1.16 1.38 1.25 0.58", "76 (In3Zn) 2.08 2.25 -2.18 -2.01 -2.32 -2.16 0.83", "77 (In3) 2.09 2.14 5.59 5.18 5.90 5.58 0.55", "78 (In2Zn2) 1.96 2.24 -3.16 -3.06 -3.31 -3.13 0.76", "79 (In4) 2.12 2.40 2.98 2.73 3.19 2.97 0.25", "80 (In3Zn) 1.94 2.24 -1.70 -1.62 -1.77 -1.69 0.60", "81 (In3) 2.01 2.14 5.31 4.83 5.64 5.31 0.32", "82 (In2Zn) 1.95 2.11 4.33 3.97 4.60 4.32 0.48", "83 (In3) 2.06 2.12 3.89 3.55 4.14 3.88 0.71", "84 (In3Zn) 1.96 2.56 2.27 2.08 2.47 2.28 0.44", "85 (InZn2) 1.88 2.07 2.39 2.16 2.54 2.39 0.93", "86 (In4) 2.05 2.44 1.45 1.19 1.65 1.45 0.28", "87 (In2Zn2) 1.98 2.34 -2.55 -2.37 -2.71 -2.53 0.08", "88 (In3Zn) 1.98 2.47 1.09 0.98 1.19 1.09 0.35", "89 (In3) 2.05 2.26 4.75 4.38 5.02 4.74 0.18", "90 (In4) 2.04 2.42 -2.02 -1.82 -2.17 -2.01 0.76", "91 (In3Zn) 2.01 2.23 -2.09 -2.04 -2.09 -2.07 0.31", "92 (In2Zn) 1.98 2.19 -2.67 -2.50 2.85 -2.68 1.00", "93 (In4) 2.13 2.24 2.14 2.06 2.20 2.11 0.69", "94 (In3Zn) 1.91 2.31 -1.59 -1.55 -1.66 -1.59 0.56", "95 (In3Zn) 2.03 2.23 3.02 2.84 3.18 3.01 0.85", "96 (In4) 2.09 2.17 0.76 0.73 0.77 0.75 0.31", "97 (In3Zn) 2.10 2.36 2.31 2.22 2.40 2.30 0.80", "98 (In3Zn) 1.98 2.22 -1.75 -1.63 -1.86 -1.72 0.20", "99 (InZn3) 1.88 2.25 2.24 2.16 2.33 2.23 0.65", "100 (In4) 2.11 2.22 -2.38 -2.18 -2.54 -2.37 0.58", "101 (In3) 2.14 2.18 3.15 2.88 3.31 3.15 0.80", "102 (In5) 2.23 2.43 2.91 2.75 3.07 2.90 0.60", "103 (In2Zn2) 2.03 2.17 -3.39 -3.24 -3.49 -3.36 0.77", "104 (InZn3) 1.92 2.14 1.37 1.27 1.45 1.38 0.37", "105 (In3Zn) 2.04 2.57 1.90 1.74 2.01 1.89 0.61", "106 (In2Zn) 1.97 2.21 2.43 2.25 2.59 2.42 0.83", "107 (In3Zn) 2.10 2.21 -2.62 -2.49 -2.79 -2.61 0.47", "108 (In4) 2.13 2.38 1.81 1.70 1.89 1.81 0.78", "109 (InZn2) 1.86 2.10 4.50 4.29 4.67 4.50 0.30", "110 (In4) 2.14 2.33 1.29 1.07 1.42 1.28 0.86", "111 (In4) 2.13 2.26 4.22 4.06 4.34 4.19 0.51", "112 (In2Zn2) 2.07 2.11 -3.22 -3.06 -3.31 -3.18 0.96", "113 (In2Zn2) 2.05 2.26 -2.84 -2.75 -2.91 -2.81 0.89", "114 (In3Zn) 2.06 2.35 4.18 3.93 4.45 4.18 0.41", "115 (InZn3) 1.91 2.13 1.26 1.20 1.34 1.26 0.70", "116 (In3) 2.07 2.11 2.65 2.42 2.86 2.66 0.53", "117 (In2Zn2) 1.92 2.36 -2.66 -2.56 -2.76 -2.65 0.20", "118 (In4) 2.08 2.28 3.08 2.89 3.28 3.07 0.82", "119 (In4) 2.15 2.19 2.02 1.83 2.21 2.02 0.82", "120 (InZn3) 1.95 2.29 -2.57 -2.43 -2.63 -2.55 0.62", "121 (In3Zn) 2.07 2.33 -2.59 -2.41 -2.72 -2.57 0.83", "122 (In3Zn) 1.98 2.34 -1.77 -1.68 -1.81 -1.75 0.15", "123 (In2Zn) 1.90 2.12 2.63 2.36 2.84 2.62 0.24", "124 (InZn3) 1.94 2.25 1.89 1.78 1.99 1.89 0.44", "125 (In3Zn) 1.97 2.27 -2.24 -2.18 -2.30 -2.22 0.97", "126 (In2Zn2) 1.99 2.23 2.03 1.91 2.06 2.03 0.41", "127 (In2Zn2) 1.96 2.52 2.71 2.56 2.82 2.69 0.43", "128 (In3) 2.13 2.16 5.01 4.66 5.31 5.02 0.04", "129 (In3Zn) 1.93 2.30 -2.20 -2.04 -2.29 -2.18 0.12", "130 (In4) 2.11 2.29 -1.74 -1.65 -1.84 -1.73 0.66", "131 (In3) 2.08 2.14 3.93 3.73 4.07 3.91 0.47", "132 (In2Zn2) 2.00 2.16 -1.96 -1.87 -2.03 -1.95 0.46", "133 (InZn3) 2.00 2.20 -2.84 -2.67 -3.02 -2.83 0.17", "134 (In2Zn2) 2.05 2.19 -3.60 -3.40 -3.85 -3.59 0.05", "135 (In2Zn) 1.91 2.15 4.63 4.29 4.86 4.63 0.38", "136 (In4) 2.16 2.41 2.20 2.04 2.34 2.19 0.91", "137 (In2Zn2) 1.97 2.19 3.33 3.17 3.41 3.31 0.24", "138 (In4) 2.14 2.25 -1.85 -1.75 -1.95 -1.86 0.24", "139 (In2Zn) 1.89 2.09 5.17 4.79 5.45 5.17 0.16", "140 (In3Zn) 2.02 2.26 2.85 2.61 3.07 2.85 0.47", "141 (In2Zn) 1.93 2.24 5.30 5.00 5.58 5.29 0.26", "142 (In2Zn2) 2.01 2.26 -2.46 -2.39 -2.44 -2.43 0.92", "143 (In4) 2.19 2.22 -1.81 -1.68 -1.94 -1.80 0.64", "144 (In3Zn) 1.94 2.14 -1.16 -1.11 -1.17 -1.14 0.23", "145 (In3Zn) 1.90 2.28 -0.90 -0.83 -0.85 -0.88 0.29", "146 (In2Zn) 1.90 2.15 4.81 4.44 5.05 4.81 0.69", "147 (In3Zn) 2.09 2.14 -2.57 -2.46 -2.69 -2.54 0.50", "148 (In4) 2.09 2.23 1.50 1.38 1.62 1.48 0.45", "149 (In2Zn2) 1.97 2.30 2.42 2.25 2.46 2.40 0.38", "150 (In3Zn) 2.08 2.34 2.76 2.59 2.96 2.77 0.60", "151 (In3Zn) 2.03 2.24 -1.88 -1.78 -1.95 -1.87 0.76", "152 (In3Zn) 2.05 2.25 -1.48 -1.40 -1.62 -1.48 0.77", "153 (In3Zn) 1.92 2.23 -1.96 -1.80 -2.11 -1.94 0.54", "154 (In4) 2.12 2.24 -1.86 -1.94 -1.80 -1.83 0.54", "155 (In4) 2.12 2.27 1.63 1.61 1.65 1.61 0.65", "156 (In3Zn) 2.09 2.21 2.30 2.16 2.45 2.29 0.94", "157 (In2Zn2) 1.98 2.21 -3.12 -3.02 -3.28 -3.11 0.76", "158 (In4) 2.15 2.21 1.99 1.90 2.05 1.98 0.20", "159 (In3Zn) 2.10 2.23 3.02 2.90 3.11 3.00 0.56", "160 (In4) 2.16 2.37 -2.56 -2.37 -2.73 -2.54 0.33", "161 (In2Zn) 1.99 2.11 5.31 4.91 5.60 5.29 0.58", "162 (InZn3) 1.93 2.07 2.61 2.48 2.73 2.61 0.79", "163 (In2Zn2) 1.98 2.19 2.10 2.00 2.23 2.10 0.49", "164 (In3Zn) 1.91 2.27 -1.79 -1.67 -1.83 -1.78 0.64", "165 (In4) 2.15 2.22 -1.94 -1.90 -1.99 -1.92 0.97", "166 (In3Zn) 1.91 2.21 3.32 3.06 3.53 3.31 0.55", "167 (In2Zn2) 1.89 2.19 2.52 2.42 2.53 2.50 0.09"], "mean_size_of_C_Q_MHz": {"all": {"r²SCAN": 2.65, "LAK": 2.49, "HSE06": 2.79, "semicore r²SCAN": 2.64}, "the 20 with 3 metals": {"r²SCAN": 4.17, "LAK": 3.87, "HSE06": 4.41, "semicore r²SCAN": 4.17}, "the 75 with 4 metals": {"r²SCAN": 2.24, "LAK": 2.12, "HSE06": 2.35, "semicore r²SCAN": 2.23}}}, "run_times": ["r²SCAN ground state, with core levels and field gradients, in VASP (168 atoms): 731 s on 16 vCPUs (AMD EPYC).", "LAK ground state, with core levels and field gradients, in VASP (168 atoms): 546 s on 16 vCPUs (AMD EPYC).", "HSE06 ground state, with core levels and field gradients, in VASP (168 atoms): 3,163 s on 16 vCPUs (Intel Xeon).", "semicore r²SCAN ground state, with core levels and field gradients, in VASP (168 atoms): 3,210 s on 16 vCPUs (AMD EPYC)."]}